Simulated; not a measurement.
{"formula": "MgHf5Co6", "space_group": "Immm", "property": "plasma frequency and Fermi velocity", "method": {"name": "r²SCAN", "program": "The DFT code and BoltzTraP2 26.3.1", "known_error": "In our tests on 28 metals, its plasma frequencies missed the measured ones by 13% in the median and were mostly too high, most of all in the magnets Fe and FeSn, at 1.7 and 2.6 times the measured."}, "notes": ["BoltzTraP2 interpolated the bands from 1178 irreducible k-points. The sums over the Fermi surface are at 300 K, without spin–orbit coupling. The plasma frequency is Drude's, unscreened. All electrons are taken to have one mean free path λ, which isn't calculated. Correlations that make electrons heavier are left out.", "These are the figures of the magnetic order that is given, and can change much with that order.", "The remaining notes are on the crystal's structure and ground state.", "r²SCAN puts the magnetic metals Cr, Fe and Co too low in energy beside many of their compounds, so one that has been made can seem unstable, most of all where that element is among its competing phases.", "r²SCAN can give a metal moments that are too large, or that the real one lacks, and can choose the wrong order."], "values": {"plasma_frequency_eV": 3.22, "rms_fermi_velocity_1e5_m_per_s": 4.51, "resistivity_times_mean_free_path_1e-16_ohm_m2": 22.7, "lowest_plasma_frequency_eV": 2.8, "highest_plasma_frequency_eV": 3.47, "resistivity_times_mean_free_path_along_best_axis_1e-16_ohm_m2": 19.8, "resistivity_times_mean_free_path_along_worst_axis_1e-16_ohm_m2": 29.4, "spin_polarisation_of_current_percent": 71}, "structure": {"cell": {"a": 4.436, "b": 6.293, "c": 13.312}, "sites": [["Mg", "2a", 0, 0, 0], ["Hf", "2d", 0.5, 0, 0.5], ["Hf", "4i", 0, 0, 0.3317], ["Hf", "4j", 0.5, 0, 0.1599], ["Co", "4h", 0, 0.2377, 0.5], ["Co", "8l", 0, 0.2561, 0.1708]], "relaxed_in": "r²SCAN", "starting_structure": "a calculated one from the Alexandria database"}, "ground_state": {"method": "r²SCAN", "program": "dft", "energy_above_hull_meV_per_atom": 3, "magnetic_order": "ferromagnetic"}, "notes_on_the_results": {"notes": ["The plasma frequency is 3.47 eV along a, 3.35 along b and 2.80 along c, with a root mean square of 3.22.", "The resistivity times λ is 19.8 × 10⁻¹⁶ Ω m² along a, 21.0 along b and 29.4 along c, with a harmonic mean of 22.7.", "The mean plasma frequency is 2.97 eV for the majority spin and 1.23 eV for the minority spin, which add in squares. In these sums the two spins have 0.25 and 0.05 states per eV and atom, with root-mean-square velocities of 4.55 and 4.28 × 10⁵ m/s. With one relaxation time, the current's spin polarisation is 71%, in favour of the majority spin."]}, "run_times": {"this_property": ["r²SCAN single point with band energies, 9 runs (12 atoms, 480 k-points, spin-polarised): from 25 s (bands at 77 k-points) to 3.3 min (bands at 454 k-points) on 16 vCPUs, summing to 12 min.", "BoltzTraP2, band interpolation and Boltzmann transport, 4 runs (12 atoms): from 4 s (12 bands, 77 irreducible k-points) to 10 s (13 bands, 1,178 irreducible k-points) on 4 vCPUs (Intel Xeon), summing to 28 s.", "Together these used 3.3 vCPU-hours."]}}